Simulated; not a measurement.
{"film": "amorphous GeS₂", "guest": "Pt", "method": "Plane-wave PAW DFT in our DFT code, at Γ, in fixed periodic cells with one added atom of the guest. Many starts were proposed by a learned potential, and r²SCAN found every structure here, with a cutoff of 330 eV, coarse grids and a held total spin. Energies are single points at those structures, with a free spin and the program's search for lower electronic states, in r²SCAN, r²SCAN+rVV10 and PBEsol at 570 eV, and in HSE06 and DD-PBE0 at 510 eV. (The cutoffs are smooth, and the program's warnings quote their upper ends, 10% higher.) Another method may prefer another site, spin or path than r²SCAN's. DD-PBE0 is PBE0 with 1/ε∞ of exact exchange, here 0.23. A full shell with a wide gap was tested for a magnetic state only in r²SCAN. There is no spin–orbit coupling, and no thermal or zero-point term. A cell's highest filled and lowest empty Kohn–Sham levels are given where they lie at the guest, shifted for its images, which can put them outside the gap.", "cells": "The film is modelled by 6 periodic cells, with no surface, which were chosen from 10 for a low energy and a wide gap. First a learned NEP potential quenched them from the melt at a median rate of about 0.5 K/ps under 0.3 GPa, and the learned PET-MAD-S 1.6 annealed those. r²SCAN, in an earlier build of our DFT code, then aged each by keeping whichever of over 100 local disturbances lowered it, and r²SCAN+rVV10 relaxed it to zero stress. This record uses 2 of them. ", "check_against_measurements": "We found no measured energy of solution or charge level to check these against. In As₂Se₃, cells with Cu, Ag or Au are stablest at −1 at mid-gap, while tracers of all three drift as about +1 in the real glass. In HSE06, +1 lies under 0.1 eV higher (4% of the gap or less). The guest's Bader charge is nearly the same at both, so the glass holds the two further electrons. Ten ions' bonds in silica, two silicate glasses and As₂Se₃ were a mean of 3.7% from those in X-ray absorption, and mostly too long, which missed our mark of 3%. The measured ions have compensating charges nearby, which these lack, and six are in a glass of another composition.", "known_errors": "Cells scatter by a median 0.14 eV, and in 10 trials another seed's first search moved the stablest energy by a mean of 0.15 eV (each about 6% of a typical one), and at worst by 0.65 eV. In cells four times as large, 9 energies at charge +1 moved by a mean of 0.02 eV (about 1%), 16 at +2 by 0.10 eV (2%), and 10 at higher charges by 0.25 eV (5%), and at worst by 0.53 eV. About a tenth of charged sites have a potential that is centred away from the guest, and can be further off. VASP's r²SCAN, at the same structures, differed from 21 energies of solution by a mean of 0.04 eV (1.5%). A search twice as hard found a site over 0.1 eV lower for 16 of 81 charges, and ended that much higher for 3. Real films have rarer and deeper sites, and other defects, than a few small cells do, and their density may differ.", "film_alone": {"atoms_in_a_cell": {"Ge": 34, "S": 68}, "density_g_per_cm3": 2.77, "r²SCAN_permittivity_at_Γ_as_a_median_of_three_cells": {"static": 6.29, "optical": 4.33}, "flaws_summed_over_these_cells": {"Ge with 2 bonds": 3, "Ge with 3 bonds": 2}}, "definitions": "An energy of solution is that of moving one atom from its own crystal (fcc Pt, relaxed in each semilocal method on a dense mesh), or from the vacuum, to the lowest site found in a cell. Any electrons go to or from the middle of that method's gap. A real contact sets another Fermi level, and each eV higher adds the charge × 1 eV, so a negative energy needn't mean that the metal dissolves. A charge is the whole cell's, and needn't be the guest's oxidation state. Its images are corrected by Kumagai and Oba's scheme. Charges from −1 to +4 were tried. A learned potential relaxed over 100 starts in a cell, in its voids and its bonds, and at each charge r²SCAN relaxed the lowest few and some others. The guest replaces no atom, so a slow reaction with the film could end lower. A charge has values only if r²SCAN leaves no loose electron, hole or spin in the film in at least half of the cells, though the film's own bonds may take up or give a pair of electrons. A level under 0 or over the gap lies in a band. Two of the film's atoms count as bonded up to 0.33 Å over their covalent radii's sum, unless both are Si, Ge, B or P and they share two or more N, O or C neighbours. A bond is listed as broken or made only if their distance also changes by over 0.5 Å, and a metal's contacts with metals, Si or Ge aren't listed.", "stablest_charge_at_mid-gap": {"r²SCAN": "0", "r²SCAN+rVV10": "0", "PBEsol": "0", "HSE06": "0", "DD-PBE0": "0"}, "its_mean_energy_of_solution_eV": {"from_its_crystal": {"r²SCAN+rVV10": -0.3}, "from_the_free_atom": {"r²SCAN": -6.03, "r²SCAN+rVV10": -6.41, "PBEsol": -6.78, "HSE06": -5.45, "DD-PBE0": -5.46}}, "references'_moments_μB": {"the_free_atom": 2.0}, "methods_agree_on": {"the_stablest_charge": true, "the_sign_from_its_crystal": true, "the_sign_from_the_free_atom": true}, "by_charge": {"−1": {"mean_from_its_crystal_eV": {"r²SCAN": 0.02, "r²SCAN+rVV10": 0.06, "PBEsol": 0.07}, "mean_from_the_free_atom_eV": {"r²SCAN": -5.65, "r²SCAN+rVV10": -6.05, "PBEsol": -6.34, "HSE06": -4.87, "DD-PBE0": -4.88}, "r²SCAN_lowest_sites": {"cell 1": {"from_its_crystal_eV": 0.11, "charge_correction_in_that_eV": 0.22, "film's_bonds_changed": {"broken": {"Ge–S": 1}}, "neighbours_Å": "S 2.28, S 2.33, Ge 2.36, S 2.52", "guest's_Bader_charge_e": 0.0, "cell's_moment_μB": 1.0, "guest's_Hirshfeld_moment_μB": 0.03, "highest_filled_level": {"share_on_the_guest": 0.05}, "atoms_within_3.6_Å_of_the_guest_xyz": "S -1.91 0.60 1.11; S 1.67 -0.65 -1.49; Ge -0.39 -2.33 0.14; S 1.35 2.05 0.56; Ge 0.43 -1.90 -2.92; S 1.34 -3.07 1.29"}, "cell 2": {"from_its_crystal_eV": -0.07, "charge_correction_in_that_eV": 0.16, "film's_bonds_changed": "none", "neighbours_Å": "S 2.30, S 2.34, Ge 2.35, S 2.71", "guest's_Bader_charge_e": -0.04, "cell's_moment_μB": 1.0, "guest's_Hirshfeld_moment_μB": 0.05, "atoms_within_3.6_Å_of_the_guest_xyz": "S -1.03 0.04 2.06; S 1.04 0.24 -2.09; Ge 1.93 -0.51 1.25; S -2.37 -1.08 -0.76; Ge -1.58 -3.12 -0.23; Ge 0.22 1.57 3.14; S 0.57 -3.39 -0.77"}}}, "0": {"mean_from_its_crystal_eV": {"r²SCAN+rVV10": -0.3}, "mean_from_the_free_atom_eV": {"r²SCAN": -6.03, "r²SCAN+rVV10": -6.41, "PBEsol": -6.78, "HSE06": -5.45, "DD-PBE0": -5.46}, "r²SCAN_lowest_sites": {"cell 1": {"from_its_crystal_eV": -0.7, "film's_bonds_changed": {"broken": {"Ge–S": 1}}, "neighbours_Å": "S 2.30, S 2.34, Ge 2.38, S 2.47", "guest's_Bader_charge_e": 0.03, "cell's_moment_μB": 0, "atoms_within_3.6_Å_of_the_guest_xyz": "S -1.73 0.58 1.39; S 1.54 -0.65 -1.63; Ge -0.44 -2.33 0.02; S 1.35 2.05 0.29; S 1.29 -3.14 1.12"}, "cell 2": {"film's_bonds_changed": {"broken": {"Ge–S": 2}, "made": {"Ge–S": 2}}, "neighbours_Å": "S 2.27, S 2.37, Ge 2.37, S 2.50", "guest's_Bader_charge_e": 0.04, "cell's_moment_μB": 0, "lowest_empty_level": {"share_on_the_guest": 0.23}, "atoms_within_3.6_Å_of_the_guest_xyz": "S 2.12 0.80 0.16; S -2.09 -1.08 0.27; Ge -0.91 2.16 -0.36; S 0.81 -2.25 -0.71; Ge -1.39 -2.80 -1.05; S 0.33 0.02 -3.36"}}}, "+2": {"mean_from_its_crystal_eV": {"r²SCAN": 1.26, "r²SCAN+rVV10": 1.32, "PBEsol": 1.11}, "mean_from_the_free_atom_eV": {"r²SCAN": -4.41, "r²SCAN+rVV10": -4.79, "PBEsol": -5.3, "HSE06": -3.85, "DD-PBE0": -3.86}, "r²SCAN_lowest_sites": {"cell 1": {"from_its_crystal_eV": 1.44, "charge_correction_in_that_eV": 0.67, "film's_bonds_changed": {"broken": {"Ge–S": 3}, "made": {"Ge–S": 2}}, "neighbours_Å": "S 2.31, S 2.34, Ge 2.35, S 2.50", "guest's_Bader_charge_e": 0.04, "cell's_moment_μB": 0, "atoms_within_3.6_Å_of_the_guest_xyz": "S -1.81 0.60 1.31; S 1.52 -0.64 -1.66; Ge -0.44 -2.31 0.06; S 1.27 2.13 0.36; Ge 0.20 -1.66 -3.18"}, "cell 2": {"from_its_crystal_eV": 1.08, "charge_correction_in_that_eV": 0.77, "film's_bonds_changed": "none", "neighbours_Å": "S 2.28, S 2.36, Ge 2.36, S 2.54, Ge 2.85", "guest's_Bader_charge_e": 0.01, "cell's_moment_μB": 0, "atoms_within_3.6_Å_of_the_guest_xyz": "S -0.96 1.14 1.73; S 0.82 -1.96 -1.03; Ge 2.16 0.26 0.91; S -2.33 -0.44 -0.90; Ge -1.37 -2.45 -0.54"}}}, "+4": {"mean_from_its_crystal_eV": {"r²SCAN": 4.52, "r²SCAN+rVV10": 4.54, "PBEsol": 3.91}, "mean_from_the_free_atom_eV": {"r²SCAN": -1.15, "r²SCAN+rVV10": -1.57, "PBEsol": -2.5, "HSE06": -0.6, "DD-PBE0": -0.61}, "r²SCAN_lowest_sites": {"cell 1": {"from_its_crystal_eV": 5.13, "charge_correction_in_that_eV": 2.52, "film's_bonds_changed": {"broken": {"Ge–S": 1}, "made": {"Ge–S": 1}}, "neighbours_Å": "S 2.30, S 2.33, S 2.35, S 2.38", "guest's_Bader_charge_e": 0.36, "cell's_moment_μB": 0, "lowest_empty_level": {"share_on_the_guest": 0.21}, "atoms_within_3.6_Å_of_the_guest_xyz": "S 2.06 0.29 0.99; S -2.15 -0.21 -0.87; S 0.39 2.04 -1.10; S -0.35 -2.09 1.08; Ge -1.89 -2.47 -0.66; S -1.88 1.68 2.23; Ge 2.53 2.21 -0.17; Ge -3.31 0.47 1.07"}, "cell 2": {"from_its_crystal_eV": 3.91, "charge_correction_in_that_eV": 2.4, "film's_bonds_changed": {"made": {"Ge–S": 1}}, "neighbours_Å": "S 2.33, S 2.34, S 2.35, S 2.36", "guest's_Bader_charge_e": 0.35, "cell's_moment_μB": 0, "atoms_within_3.6_Å_of_the_guest_xyz": "S 0.36 1.56 -1.70; S -0.57 -1.45 1.75; S 1.20 1.28 1.57; S -1.03 -1.34 -1.64; Ge 0.20 -0.16 -3.21; Ge 0.45 -0.02 3.27; S -3.37 0.17 0.38"}}}}, "charges_with_no_value": {"+1": "In r²SCAN a hole lies in the film, or in a new bond between its anions, in most or all of the cells.", "+3": "In r²SCAN a hole lies in the film, or in a new bond between its anions, in most or all of the cells."}, "doubts": ["Some of these results are doubtful; see the notes after them."], "notes_on_the_results": {"doubts": ["At charge −1 in cell 1, the program questions the state or energy in r²SCAN, r²SCAN+rVV10 and PBEsol (unconfirmed_state).", "At charge −1 in cell 1, the guest binds to or undoes a flaw of the cell's own (Ge with 2 bonds), which may hold some of the charge, and may be rarer in a real film.", "At charge −1 in cell 2, in r²SCAN, r²SCAN+rVV10, PBEsol, HSE06 and DD-PBE0, much of the spin lies in the film, away from the guest.", "At charge −1 in cell 2, the guest binds to or undoes a flaw of the cell's own (Ge with 3 bonds), which may hold some of the charge, and may be rarer in a real film.", "At charge 0 in cell 1, the guest binds to or undoes a flaw of the cell's own (Ge with 2 bonds), which may hold some of the charge, and may be rarer in a real film.", "At charge 0 in cell 2, the guest binds to or undoes a flaw of the cell's own (Ge with 3 bonds), which may hold some of the charge, and may be rarer in a real film.", "At charge 0 in cell 2, the film ends 0.37 eV lower in r²SCAN once the guest is taken out again, and that gain isn't counted.", "At charge +2 in cell 1, the guest binds to or undoes a flaw of the cell's own (Ge with 2 bonds), which may hold some of the charge, and may be rarer in a real film.", "At charge +2 in cell 2, the guest binds to or undoes a flaw of the cell's own (Ge with 3 bonds), which may hold some of the charge, and may be rarer in a real film.", "At charge +4 in cell 1, the guest binds to or undoes a flaw of the cell's own (Ge with 2 bonds), which may hold some of the charge, and may be rarer in a real film.", "At charge +4 in cell 2, the guest binds to or undoes a flaw of the cell's own (Ge with 3 bonds), which may hold some of the charge, and may be rarer in a real film."]}, "run_times": ["the guest's starting places, by geometry alone, 2 runs: 10 to 11 s each on 4 vCPUs (AMD EPYC 9755).", "relaxations with a learned potential, and not DFT, 24 runs (103 atoms): 2 to 17 s each on one shared H100.", "relaxations at each charge, in r²SCAN at the searches' cutoff, in our DFT code, 2 runs (103 atoms): 205 to 244 s each on one H100.", "single points in r²SCAN, then r²SCAN+rVV10, then PBEsol, with the search for lower states, in our DFT code, 10 runs (102 to 103 atoms): 80 to 1,556 s each on 8 vCPUs (AMD EPYC, AMD EPYC 9755).", "single points in HSE06, then DD-PBE0, with the search for lower states, in our DFT code, 2 runs (102 atoms): 15 to 22 s each on one H200.", "single points in HSE06, then DD-PBE0, with the search for lower states, in our DFT code, 3 runs (103 atoms): 38 to 58 s each on one H100.", "single points in HSE06, then DD-PBE0, with the search for lower states, in our DFT code, 5 runs (103 atoms): 1,434 to 2,062 s each on 16 vCPUs (AMD EPYC 9755, Intel Xeon 6975P-C, Intel Xeon Platinum 8488C).", "relaxations of the film with the guest taken out, in r²SCAN at the searches' cutoff, in our DFT code, 2 runs (102 atoms): 692 to 892 s each on 4 vCPUs (AMD EPYC 9755).", "single points in r²SCAN, with the search for lower states, in our DFT code, 2 runs (102 atoms): 117 to 211 s each on 8 vCPUs (AMD EPYC 9755).", "the free atom in r²SCAN, in our DFT code (1 atoms): 597 s on 8 vCPUs (Intel Xeon).", "the free atom in r²SCAN+rVV10, in our DFT code (1 atoms): 1,055 s on 8 vCPUs (Intel Xeon).", "the free atom in PBEsol, in our DFT code (1 atoms): 42 s on 8 vCPUs (AMD EPYC).", "the free atom in HSE06, in our DFT code (1 atoms): 280 s on 8 vCPUs (Intel Xeon).", "the free atom in DD-PBE0, in our DFT code (1 atoms): 95 s on 8 vCPUs (AMD EPYC 9755).", "the guest's own crystal, relaxed in r²SCAN, in our DFT code (1 atoms): 18 s on 8 vCPUs (Intel Xeon).", "the guest's own crystal, relaxed in r²SCAN+rVV10, in our DFT code (1 atoms): 19 s on 8 vCPUs (Intel Xeon).", "the guest's own crystal, relaxed in PBEsol, in our DFT code (1 atoms): 13 s on 8 vCPUs (Intel Xeon)."]}